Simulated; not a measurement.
{"formula": "LiLa2TaO6", "space_group": "P2_1/c", "property": "elastic stiffness", "method": {"name": "r²SCAN, from the stresses under strains of about 1% with the atoms relaxed, at 0 K", "program": "dft", "known_error": "In our tests of r²SCAN on semiconductors and insulators without moments, the bulk modulus was typically 6% from the measured one (167 crystals), and the shear modulus 4%, mostly too high (57)."}, "notes": ["The constants are the independent ones, in Voigt's notation, with x along a and y in the plane of a and b.", "The first three moduli are a polycrystal's, as Hill's means of Reuss's and Voigt's bounds, and they give the sound speeds and the Debye temperature. The hydrostatic bulk modulus is a single crystal's, in the limit of zero pressure. The minimum conductivity is Cahill's estimate of what vibrations alone would carry in the same solid fully disordered, at high temperature, and isn't the crystal's.", "An elastically stable crystal can still have unstable vibrations.", "The values leave out spin–orbit coupling.", "The remaining notes are on the crystal's structure and ground state.", "In a wide-gap oxide of Ti, V, Nb, Ta, Mo or W, the gap in r²SCAN is typically 0 to 15% below the measured edge of absorption, by our tests."], "structure": {"cell": {"a": 5.625, "b": 5.774, "c": 9.723, "beta": 125.03}, "sites": [["Li", "2a", 0, 0, 0], ["La", "4e", 0.2378, 0.0498, 0.7481], ["Ta", "2d", 0.5, 0, 0.5], ["O", "4e", 0.1684, 0.1905, 0.454], ["O", "4e", 0.26, 0.7163, 0.4478], ["O", "4e", 0.354, 0.0313, 0.2602]], "relaxed_in": "r²SCAN", "starting_structure": "a calculated one from the Open Quantum Materials Database"}, "values": {"bulk_modulus_GPa": 103, "shear_modulus_GPa": 57.5, "young_modulus_GPa": 145, "poisson_ratio": 0.27, "elastically_stable": true, "elastic_constants_GPa": {"C11": 211, "C12": 63.1, "C13": 78.3, "C22": 134, "C23": 75.9, "C33": 167, "C44": 83.4, "C55": 70.8, "C66": 48.4, "C15": 3.0, "C25": -5.7, "C35": -4.3, "C46": 4.5}, "density_g_per_cm3": 7.21, "hydrostatic_bulk_modulus_GPa": 101, "bulk_modulus_bounds_GPa": [101, 105], "shear_modulus_bounds_GPa": [54.8, 60.1], "universal_anisotropy_index": 0.52, "bulk_over_shear_modulus": 1.8, "young_moduli_along_x_y_z_GPa": [166, 94.4, 114], "linear_compressibilities_along_x_y_z_per_TPa": [2.26, 4.9, 2.71], "longitudinal_sound_speed_km_per_s": 4.99, "transverse_sound_speed_km_per_s": 2.82, "mean_sound_speed_km_per_s": 3.14, "debye_temperature_K": 398, "minimum_lattice_thermal_conductivity_W_per_m_K": 1.1}, "ground_state": {"method": "r²SCAN", "program": "dft", "energy_above_hull_meV_per_atom": 3, "magnetic_order": "none"}, "run_times": {"this_property": ["r²SCAN relaxation in a fixed cell for the elastic constants, 9 runs (20 atoms, 72 k-points): from 7 s (1 step) to 29 s (5 steps) on 16 vCPUs (AMD EPYC), summing to 3.0 min."]}}